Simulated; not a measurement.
{"material": "amorphous Ga₂Zr₂O₇ on GaN", "family": "amorphous insulators on GaN and silicon carbide", "design": {"channel": "GaN", "host": "Zr", "guest": "Ga", "share": 0.5, "nitrogen": 0}, "what": "one periodic stack of amorphous Ga₂Zr₂O₇ and GaN(0001), with two interfaces", "formula": "Ga140Zr20H18N120O79", "method": "Quenched from the melt with the learned potential PET-MAD, and partly relaxed in r²SCAN with the channel's inner planes held. The barriers use this stack's line-up, HSE06 edges for the channel, and dielectric-dependent PBE0 edges for the vibrating glass. The channel is two mirrored halves, whose backs are capped with hydrogen and face each other across a gap.", "check_against_measurements": {"summary": "Barriers for holes were compared with 18 photoemission values from three groups, mostly of simple oxides on GaN. A change of insulator within one group's values was 0.63 eV off, against 1.03 eV for predicting no change, but among the metal oxides alone it was hardly better than predicting no change. Barriers for electrons failed the same check (1.6 eV off, no better than no change), and oxynitrides, the interface's own dipole and the other properties are unchecked.", "properties": {"barrier for holes": {"bar": "missed, with an error in a change of 0.63 eV, where 0.5 was allowed and predicting no change gives 1.03", "least_change_taken_as_resolved": "0.65 eV"}}, "failed": {"barrier for electrons": "an error in a change of 1.63 eV, against a bar of 0.50 and 1.60 for predicting no change"}}, "known_limit": "Against 12 measured cases on GaN and SiC, ten of this method's conduction edges were within about 0.8 eV, as often high as low. MgO's was about 3 eV too low, and that of an oxide of Al and Ti 1.5 eV too high. So a change in the barrier for electrons between insulators was no better than predicting none.", "caveats": ["By our own rule, a cell is partly crystallised if its cations' strongest Bragg peak is over half a perfect crystal's. Glassy ones have 0.15 to 0.4 of it, and some lie between.", "The hybrid's gaps of these glasses can miss those of real films by about 2 eV either way. Silica's is 9.9 eV against a measured 8.9 (Afanas'ev and Stesmans, 2000), and MgO's barriers on GaN are 2.3 eV for holes and 0.1 for electrons, against a measured 1.2 and 2.8 (Supardan and colleagues, 2019)."], "against_photoemission": "This very pair wasn't compared. In the check's Ga₂O₃ on GaN, the insulator's conduction edge over the channel's valence edge is 0.38 eV below one group's measured value, and the barrier for holes is within 0.1 eV of one group's measured value. In the check's ZrO₂ on GaN, the insulator's conduction edge over the channel's valence edge is 0.32 eV below one group's measured value, and the barrier for holes is 0.75 eV above one group's measured value. This design may miss by another amount.", "quench_ps": 13.8, "partly_crystallised": false, "strongest_bragg_peak_of_the_cations": 0.254, "barriers_ev": {"electrons": 1.576, "holes": 0.918}, "r2scan_gap_at_one_k_point_ev": 2.121, "largest_force_left_ev_angstrom": 0.049, "structure_from_learned_potential": {"lattice_angstrom": [[9.567, 5.524, 0.0], [-9.567, 5.524, 0.0], [0.0, 0.0, 46.509]], "sites_fractional": [["Ga", 0.0029, 0.5065, 0.6047], ["Ga", 0.1654, 0.8329, 0.5999], ["Ga", 0.9958, 0.0004, 0.6027], ["Ga", 0.1586, 0.3295, 0.6073], ["Ga", 0.3338, 0.6684, 0.6008], ["Ga", 0.3312, 0.1684, 0.6024], ["Ga", 0.4935, 0.4975, 0.6064], ["Ga", 0.662, 0.833, 0.6036], ["Ga", 0.497, 0.0026, 0.6019], ["Ga", 0.6697, 0.3382, 0.6028], ["Ga", 0.8305, 0.6714, 0.6015], ["Ga", 0.83, 0.1685, 0.6038], ["N", 0.1662, 0.6667, 0.5883], ["N", 0.3304, 0.0026, 0.5882], ["N", 0.1626, 0.1679, 0.5899], ["N", 0.3271, 0.4947, 0.5908], ["N", 0.5, 0.8368, 0.5886], ["N", 0.5, 0.3359, 0.5907], ["N", 0.6588, 0.6634, 0.5897], ["N", 0.8295, 0.0006, 0.59], ["N", 0.6667, 0.1708, 0.5888], ["N", 0.8362, 0.5054, 0.5896], ["N", 0.9984, 0.8356, 0.5884], ["N", 0.9978, 0.337, 0.5909], ["Ga", 0.1661, 0.6657, 0.5467], ["Ga", 0.3335, 0.0009, 0.5468], ["Ga", 0.1659, 0.1675, 0.5479], ["Ga", 0.3323, 0.4977, 0.5484], ["Ga", 0.5006, 0.834, 0.547], ["Ga", 0.5003, 0.3344, 0.548], ["Ga", 0.6646, 0.6656, 0.5478], ["Ga", 0.8325, 0.0001, 0.5478], ["Ga", 0.6673, 0.1675, 0.5473], ["Ga", 0.8343, 0.5005, 0.5476], ["Ga", 0.9996, 0.8338, 0.5468], ["Ga", 0.0004, 0.3341, 0.5485], ["N", 0.0, 0.5, 0.5337], ["N", 0.1667, 0.8333, 0.5337], ["N", 0.0, 0.0, 0.5337], ["N", 0.1667, 0.3333, 0.5337], ["N", 0.3333, 0.6667, 0.5337], ["N", 0.3333, 0.1667, 0.5337], ["N", 0.5, 0.5, 0.5337], ["N", 0.6667, 0.8333, 0.5337], ["N", 0.5, 0.0, 0.5337], ["N", 0.6667, 0.3333, 0.5337], ["N", 0.8333, 0.6667, 0.5337], ["N", 0.8333, 0.1667, 0.5337], ["Ga", 0.0, 0.5, 0.4916], ["Ga", 0.1667, 0.8333, 0.4916], ["Ga", 0.0, 0.0, 0.4916], ["Ga", 0.1667, 0.3333, 0.4916], ["Ga", 0.3333, 0.6667, 0.4916], ["Ga", 0.3333, 0.1667, 0.4916], ["Ga", 0.5, 0.5, 0.4916], ["Ga", 0.6667, 0.8333, 0.4916], ["Ga", 0.5, 0.0, 0.4916], ["Ga", 0.6667, 0.3333, 0.4916], ["Ga", 0.8333, 0.6667, 0.4916], ["Ga", 0.8333, 0.1667, 0.4916], ["N", 0.1667, 0.6667, 0.4778], ["N", 0.3333, 1.0, 0.4778], ["N", 0.1667, 0.1667, 0.4778], ["N", 0.3333, 0.5, 0.4778], ["N", 0.5, 0.8333, 0.4778], ["N", 0.5, 0.3333, 0.4778], ["N", 0.6667, 0.6667, 0.4778], ["N", 0.8333, 1.0, 0.4778], ["N", 0.6667, 0.1667, 0.4778], ["N", 0.8333, 0.5, 0.4778], ["N", 0.0, 0.8333, 0.4778], ["N", 1.0, 0.3333, 0.4778], ["Ga", 0.1667, 0.6667, 0.4357], ["Ga", 0.3333, 1.0, 0.4357], ["Ga", 0.1667, 0.1667, 0.4357], ["Ga", 0.3333, 0.5, 0.4357], ["Ga", 0.5, 0.8333, 0.4357], ["Ga", 0.5, 0.3333, 0.4357], ["Ga", 0.6667, 0.6667, 0.4357], ["Ga", 0.8333, 1.0, 0.4357], ["Ga", 0.6667, 0.1667, 0.4357], ["Ga", 0.8333, 0.5, 0.4357], ["Ga", 0.0, 0.8333, 0.4357], ["Ga", 1.0, 0.3333, 0.4357], ["N", 0.0, 0.5, 0.422], ["N", 0.1667, 0.8333, 0.422], ["N", 0.0, 0.0, 0.422], ["N", 0.1667, 0.3333, 0.422], ["N", 0.3333, 0.6667, 0.422], ["N", 0.3333, 0.1667, 0.422], ["N", 0.5, 0.5, 0.422], ["N", 0.6667, 0.8333, 0.422], ["N", 0.5, 0.0, 0.422], ["N", 0.6667, 0.3333, 0.422], ["N", 0.8333, 0.6667, 0.422], ["N", 0.8333, 0.1667, 0.422], ["Ga", 0.0, 0.5, 0.3799], ["Ga", 0.1667, 0.8333, 0.3799], ["Ga", 0.0, 0.0, 0.3799], ["Ga", 0.1667, 0.3333, 0.3799], ["Ga", 0.3333, 0.6667, 0.3799], ["Ga", 0.3333, 0.1667, 0.3799], ["Ga", 0.5, 0.5, 0.3799], ["Ga", 0.6667, 0.8333, 0.3799], ["Ga", 0.5, 0.0, 0.3799], ["Ga", 0.6667, 0.3333, 0.3799], ["Ga", 0.8333, 0.6667, 0.3799], ["Ga", 0.8333, 0.1667, 0.3799], ["N", 0.1667, 0.6667, 0.3661], ["N", 0.3333, 1.0, 0.3661], ["N", 0.1667, 0.1667, 0.3661], ["N", 0.3333, 0.5, 0.3661], ["N", 0.5, 0.8333, 0.3661], ["N", 0.5, 0.3333, 0.3661], ["N", 0.6667, 0.6667, 0.3661], ["N", 0.8333, 1.0, 0.3661], ["N", 0.6667, 0.1667, 0.3661], ["N", 0.8333, 0.5, 0.3661], ["N", 0.0, 0.8333, 0.3661], ["N", 1.0, 0.3333, 0.3661], ["H", 0.3333, 1.0, 0.3442], ["H", 0.1667, 0.1667, 0.3442], ["H", 0.3333, 0.5, 0.3442], ["H", 0.5, 0.8333, 0.3442], ["H", 0.6667, 0.6667, 0.3442], ["H", 0.6667, 0.1667, 0.3442], ["H", 0.8333, 0.5, 0.3442], ["H", 0.0, 0.8333, 0.3442], ["H", 1.0, 0.3333, 0.3442], ["Ga", 0.9943, 0.4894, 0.9961], ["Ga", 0.1702, 0.8295, 0.999], ["Ga", 0.0013, 0.9929, 0.0002], ["Ga", 0.165, 0.327, 0.0004], ["Ga", 0.3381, 0.6632, 0.0007], ["Ga", 0.333, 0.1604, 0.0026], ["Ga", 0.4991, 0.4955, 0.0024], ["Ga", 0.6713, 0.8312, 1.0], ["Ga", 0.5021, 0.9963, 0.0004], ["Ga", 0.6601, 0.3257, 0.0022], ["Ga", 0.8361, 0.6612, 0.0002], ["Ga", 0.8312, 0.1617, 0.9996], ["N", 0.1634, 0.6572, 0.0111], ["N", 0.3344, 0.9939, 0.0146], ["N", 0.1649, 0.1611, 0.0142], ["N", 0.3307, 0.4943, 0.0143], ["N", 0.5048, 0.8303, 0.0144], ["N", 0.4967, 0.3291, 0.0157], ["N", 0.6695, 0.6635, 0.0135], ["N", 0.836, 0.9975, 0.0135], ["N", 0.6669, 0.1627, 0.0142], ["N", 0.8333, 0.4935, 0.013], ["N", 0.0025, 0.8262, 0.0139], ["N", 0.9976, 0.3297, 0.0129], ["Ga", 0.1655, 0.665, 0.0546], ["Ga", 0.3334, 0.9986, 0.0561], ["Ga", 0.1661, 0.166, 0.056], ["Ga", 0.3326, 0.4993, 0.0561], ["Ga", 0.501, 0.8332, 0.056], ["Ga", 0.4996, 0.3328, 0.0569], ["Ga", 0.6676, 0.667, 0.0559], ["Ga", 0.8338, 0.9999, 0.0556], ["Ga", 0.6668, 0.1657, 0.056], ["Ga", 0.8344, 0.4995, 0.0555], ["Ga", 0.0008, 0.8325, 0.0558], ["Ga", 0.9994, 0.3335, 0.0552], ["N", 0.0, 0.5, 0.0696], ["N", 0.1667, 0.8333, 0.0696], ["N", 0.0, 0.0, 0.0696], ["N", 0.1667, 0.3333, 0.0696], ["N", 0.3333, 0.6667, 0.0696], ["N", 0.3333, 0.1667, 0.0696], ["N", 0.5, 0.5, 0.0696], ["N", 0.6667, 0.8333, 0.0696], ["N", 0.5, 0.0, 0.0696], ["N", 0.6667, 0.3333, 0.0696], ["N", 0.8333, 0.6667, 0.0696], ["N", 0.8333, 0.1667, 0.0696], ["Ga", 0.0, 0.5, 0.1117], ["Ga", 0.1667, 0.8333, 0.1117], ["Ga", 0.0, 0.0, 0.1117], ["Ga", 0.1667, 0.3333, 0.1117], ["Ga", 0.3333, 0.6667, 0.1117], ["Ga", 0.3333, 0.1667, 0.1117], ["Ga", 0.5, 0.5, 0.1117], ["Ga", 0.6667, 0.8333, 0.1117], ["Ga", 0.5, 0.0, 0.1117], ["Ga", 0.6667, 0.3333, 0.1117], ["Ga", 0.8333, 0.6667, 0.1117], ["Ga", 0.8333, 0.1667, 0.1117], ["N", 0.1667, 0.6667, 0.1254], ["N", 0.3333, 1.0, 0.1254], ["N", 0.1667, 0.1667, 0.1254], ["N", 0.3333, 0.5, 0.1254], ["N", 0.5, 0.8333, 0.1254], ["N", 0.5, 0.3333, 0.1254], ["N", 0.6667, 0.6667, 0.1254], ["N", 0.8333, 1.0, 0.1254], ["N", 0.6667, 0.1667, 0.1254], ["N", 0.8333, 0.5, 0.1254], ["N", 0.0, 0.8333, 0.1254], ["N", 1.0, 0.3333, 0.1254], ["Ga", 0.1667, 0.6667, 0.1675], ["Ga", 0.3333, 1.0, 0.1675], ["Ga", 0.1667, 0.1667, 0.1675], ["Ga", 0.3333, 0.5, 0.1675], ["Ga", 0.5, 0.8333, 0.1675], ["Ga", 0.5, 0.3333, 0.1675], ["Ga", 0.6667, 0.6667, 0.1675], ["Ga", 0.8333, 1.0, 0.1675], ["Ga", 0.6667, 0.1667, 0.1675], ["Ga", 0.8333, 0.5, 0.1675], ["Ga", 0.0, 0.8333, 0.1675], ["Ga", 1.0, 0.3333, 0.1675], ["N", 0.0, 0.5, 0.1813], ["N", 0.1667, 0.8333, 0.1813], ["N", 0.0, 0.0, 0.1813], ["N", 0.1667, 0.3333, 0.1813], ["N", 0.3333, 0.6667, 0.1813], ["N", 0.3333, 0.1667, 0.1813], ["N", 0.5, 0.5, 0.1813], ["N", 0.6667, 0.8333, 0.1813], ["N", 0.5, 0.0, 0.1813], ["N", 0.6667, 0.3333, 0.1813], ["N", 0.8333, 0.6667, 0.1813], ["N", 0.8333, 0.1667, 0.1813], ["Ga", 0.0, 0.5, 0.2234], ["Ga", 0.1667, 0.8333, 0.2234], ["Ga", 0.0, 0.0, 0.2234], ["Ga", 0.1667, 0.3333, 0.2234], ["Ga", 0.3333, 0.6667, 0.2234], ["Ga", 0.3333, 0.1667, 0.2234], ["Ga", 0.5, 0.5, 0.2234], ["Ga", 0.6667, 0.8333, 0.2234], ["Ga", 0.5, 0.0, 0.2234], ["Ga", 0.6667, 0.3333, 0.2234], ["Ga", 0.8333, 0.6667, 0.2234], ["Ga", 0.8333, 0.1667, 0.2234], ["N", 0.1667, 0.6667, 0.2371], ["N", 0.3333, 1.0, 0.2371], ["N", 0.1667, 0.1667, 0.2371], ["N", 0.3333, 0.5, 0.2371], ["N", 0.5, 0.8333, 0.2371], ["N", 0.5, 0.3333, 0.2371], ["N", 0.6667, 0.6667, 0.2371], ["N", 0.8333, 1.0, 0.2371], ["N", 0.6667, 0.1667, 0.2371], ["N", 0.8333, 0.5, 0.2371], ["N", 0.0, 0.8333, 0.2371], ["N", 1.0, 0.3333, 0.2371], ["H", 0.3333, 1.0, 0.2591], ["H", 0.1667, 0.1667, 0.2591], ["H", 0.3333, 0.5, 0.2591], ["H", 0.5, 0.8333, 0.2591], ["H", 0.6667, 0.6667, 0.2591], ["H", 0.6667, 0.1667, 0.2591], ["H", 0.8333, 0.5, 0.2591], ["H", 0.0, 0.8333, 0.2591], ["H", 1.0, 0.3333, 0.2591], ["O", 0.8146, 0.1683, 0.6435], ["O", 0.9987, 0.8952, 0.9102], ["O", 0.5923, 0.0192, 0.6958], ["Ga", 0.7921, 0.4422, 0.8238], ["O", 0.6696, 0.6559, 0.7992], ["O", 0.1462, 0.315, 0.9612], ["Zr", 0.2113, 0.7071, 0.6689], ["Ga", 0.2459, 0.2769, 0.8816], ["O", 0.1016, 0.5993, 0.7041], ["Zr", 0.9669, 0.2163, 0.6764], ["Zr", 0.8161, 0.8159, 0.6708], ["O", 0.333, 0.1587, 0.963], ["Ga", 0.654, 0.4943, 0.7847], ["Ga", 0.9454, 0.5983, 0.721], ["O", 0.3777, 0.6849, 0.9618], ["O", 0.6998, 0.3617, 0.6428], ["O", 0.6392, 0.9452, 0.8519], ["Ga", 0.8547, 0.8019, 0.9386], ["Zr", 0.3333, 0.7329, 0.7784], ["Zr", 0.6659, 0.8057, 0.8261], ["O", 0.8212, 0.576, 0.6936], ["O", 0.4861, 0.7829, 0.8073], ["O", 0.6219, 0.4975, 0.7476], ["Ga", 0.5068, 0.9657, 0.8299], ["O", 0.568, 0.6759, 0.8629], ["Ga", 0.3077, 0.9465, 0.8697], ["O", 0.8301, 0.1551, 0.9595], ["O", 0.88, 0.4474, 0.7462], ["O", 0.6528, 0.8069, 0.6429], ["O", 0.0907, 0.325, 0.7089], ["O", 0.8247, 0.2738, 0.6947], ["Zr", 0.6165, 0.5339, 0.88], ["O", 0.7432, 0.5004, 0.8553], ["Ga", 0.8348, 0.0014, 0.7348], ["O", 0.3495, 0.9273, 0.8025], ["O", 0.307, 0.0492, 0.7474], ["O", 0.8238, 0.1448, 0.7539], ["O", 0.9854, 0.9736, 0.6427], ["O", 0.007, 0.9587, 0.9614], ["O", 0.3894, 0.4432, 0.7078], ["O", 0.3772, 0.833, 0.8584], ["O", 0.9975, 0.7567, 0.7446], ["O", 0.4477, 0.4695, 0.9099], ["O", 0.6362, 0.3341, 0.9634], ["Zr", 0.3761, 0.8423, 0.9361], ["Zr", 0.1188, 0.9624, 0.7283], ["Ga", 0.9912, 0.0324, 0.8239], ["O", 0.292, 0.1889, 0.9117], ["O", 0.0155, 0.5461, 0.6452], ["O", 0.0023, 0.865, 0.691], ["Zr", 0.8651, 0.7944, 0.7758], ["O", 0.6648, 0.4292, 0.9142], ["Ga", 0.9552, 0.9963, 0.8835], ["O", 0.9739, 0.1809, 0.8142], ["O", 0.1365, 0.6869, 0.7987], ["O", 0.1424, 0.8764, 0.8527], ["O", 0.3755, 0.6849, 0.9075], ["O", 0.3532, 0.6614, 0.6912], ["O", 0.6995, 0.6986, 0.9134], ["O", 0.6301, 0.0983, 0.802], ["Ga", 0.8253, 0.1708, 0.7962], ["Zr", 0.5071, 0.6497, 0.9325], ["O", 0.8644, 0.0154, 0.6946], ["O", 0.502, 0.2156, 0.6889], ["Zr", 0.162, 0.9858, 0.6621], ["O", 0.4628, 0.486, 0.647], ["O", 0.4903, 0.4928, 0.9626], ["O", 0.1401, 0.3415, 0.8999], ["O", 0.8536, 0.5843, 0.7931], ["Ga", 0.7378, 0.9998, 0.9367], ["O", 0.4087, 0.8769, 0.7485], ["Zr", 0.1844, 0.0024, 0.9349], ["O", 0.3448, 0.1786, 0.8015], ["Zr", 0.0159, 0.2932, 0.9322], ["O", 0.6054, 0.34, 0.8077], ["O", 0.5901, 0.1853, 0.7444], ["O", 0.5146, 0.9863, 0.9614], ["Zr", 0.4581, 0.1154, 0.7803], ["O", 0.1759, 0.8345, 0.6397], ["O", 0.1162, 0.2965, 0.646], ["Ga", 0.7941, 0.4698, 0.9442], ["O", 0.5013, 0.0313, 0.6399], ["O", 0.3049, 0.9446, 0.9094], ["O", 0.8605, 0.9009, 0.8514], ["O", 0.8979, 0.0831, 0.9124], ["O", 0.7041, 0.8345, 0.959], ["Zr", 0.4415, 0.015, 0.7171], ["O", 0.9913, 0.0, 0.7499], ["Ga", 0.4818, 0.6597, 0.6619], ["Zr", 0.3888, 0.3047, 0.6791], ["O", 0.4216, 0.3559, 0.861], ["O", 0.4594, 0.1026, 0.8517], ["O", 0.8456, 0.6497, 0.9594], ["O", 0.9501, 0.4494, 0.9538], ["O", 0.8127, 0.9235, 0.7968], ["Ga", 0.4408, 0.2437, 0.8346], ["O", 0.2599, 0.8972, 0.6921], ["O", 0.7316, 0.8077, 0.7431], ["O", 0.0388, 0.911, 0.8019], ["O", 0.2154, 0.1288, 0.6957], ["O", 0.6267, 0.6935, 0.6899], ["Zr", 0.4696, 0.3319, 0.9371], ["O", 0.581, 0.8985, 0.9154], ["O", 0.3093, 0.1689, 0.6423], ["O", 0.4039, 0.6183, 0.7516], ["O", 0.2081, 0.8512, 0.9593], ["O", 0.8285, 0.6757, 0.6414], ["O", 0.1555, 0.5438, 0.7605], ["Ga", 0.7768, 0.2634, 0.7333], ["Zr", 0.2273, 0.5128, 0.7218], ["Ga", 0.8439, 0.5279, 0.6579], ["O", 0.3414, 0.6801, 0.6401], ["Ga", 0.5065, 0.8034, 0.8778], ["O", 0.1086, 0.1225, 0.8616], ["Zr", 0.5583, 0.6163, 0.7301], ["Ga", 0.9939, 0.525, 0.7799], ["O", 0.8893, 0.3709, 0.8054], ["Zr", 0.6448, 0.1673, 0.6653], ["Ga", 0.1569, 0.8482, 0.8153]]}, "structure_after_r2scan": {"lattice_angstrom": [[9.567, 5.524, 0.0], [-9.567, 5.524, 0.0], [0.0, 0.0, 46.509]], "sites_fractional": [["Ga", 0.0034, 0.5087, 0.6048], ["Ga", 0.1663, 0.8353, 0.6], ["Ga", 0.9968, 0.0026, 0.6024], ["Ga", 0.1596, 0.3318, 0.6072], ["Ga", 0.3341, 0.6704, 0.6009], ["Ga", 0.3323, 0.1708, 0.6025], ["Ga", 0.4942, 0.4999, 0.6065], ["Ga", 0.663, 0.8355, 0.6034], ["Ga", 0.4985, 0.0051, 0.6019], ["Ga", 0.6711, 0.3408, 0.6029], ["Ga", 0.8308, 0.6733, 0.6019], ["Ga", 0.8311, 0.171, 0.6039], ["N", 0.1667, 0.6688, 0.5884], ["N", 0.3315, 0.0049, 0.5883], ["N", 0.1637, 0.1701, 0.5898], ["N", 0.3281, 0.4971, 0.5908], ["N", 0.5006, 0.8389, 0.5886], ["N", 0.5012, 0.3383, 0.5908], ["N", 0.6595, 0.6654, 0.5898], ["N", 0.8305, 0.0031, 0.59], ["N", 0.6681, 0.1735, 0.5888], ["N", 0.8372, 0.508, 0.5896], ["N", 0.9987, 0.8371, 0.5885], ["N", 0.9988, 0.3392, 0.5909], ["Ga", 0.1661, 0.666, 0.5469], ["Ga", 0.3337, 0.0012, 0.5469], ["Ga", 0.1661, 0.1677, 0.5479], ["Ga", 0.3323, 0.4981, 0.5484], ["Ga", 0.5007, 0.8344, 0.5471], ["Ga", 0.5005, 0.3347, 0.5481], ["Ga", 0.6647, 0.6657, 0.5479], ["Ga", 0.8327, 0.0005, 0.5478], ["Ga", 0.6675, 0.1678, 0.5474], ["Ga", 0.8345, 0.501, 0.5477], ["Ga", 0.9995, 0.8339, 0.5469], ["Ga", 0.0005, 0.3344, 0.5486], ["N", 0.0, 0.5, 0.5337], ["N", 0.1667, 0.8333, 0.5337], ["N", 0.0, 0.0, 0.5337], ["N", 0.1667, 0.3333, 0.5337], ["N", 0.3333, 0.6667, 0.5337], ["N", 0.3333, 0.1667, 0.5337], ["N", 0.5, 0.5, 0.5337], ["N", 0.6667, 0.8333, 0.5337], ["N", 0.5, 0.0, 0.5337], ["N", 0.6667, 0.3333, 0.5337], ["N", 0.8333, 0.6667, 0.5337], ["N", 0.8333, 0.1667, 0.5337], ["Ga", 0.0, 0.5, 0.4916], ["Ga", 0.1667, 0.8333, 0.4916], ["Ga", 0.0, 0.0, 0.4916], ["Ga", 0.1667, 0.3333, 0.4916], ["Ga", 0.3333, 0.6667, 0.4916], ["Ga", 0.3333, 0.1667, 0.4916], ["Ga", 0.5, 0.5, 0.4916], ["Ga", 0.6667, 0.8333, 0.4916], ["Ga", 0.5, 0.0, 0.4916], ["Ga", 0.6667, 0.3333, 0.4916], ["Ga", 0.8333, 0.6667, 0.4916], ["Ga", 0.8333, 0.1667, 0.4916], ["N", 0.1667, 0.6667, 0.4778], ["N", 0.3333, 1.0, 0.4778], ["N", 0.1667, 0.1667, 0.4778], ["N", 0.3333, 0.5, 0.4778], ["N", 0.5, 0.8333, 0.4778], ["N", 0.5, 0.3333, 0.4778], ["N", 0.6667, 0.6667, 0.4778], ["N", 0.8333, 1.0, 0.4778], ["N", 0.6667, 0.1667, 0.4778], ["N", 0.8333, 0.5, 0.4778], ["N", 0.0, 0.8333, 0.4778], ["N", 1.0, 0.3333, 0.4778], ["Ga", 0.1667, 0.6667, 0.4357], ["Ga", 0.3333, 1.0, 0.4357], ["Ga", 0.1667, 0.1667, 0.4357], ["Ga", 0.3333, 0.5, 0.4357], ["Ga", 0.5, 0.8333, 0.4357], ["Ga", 0.5, 0.3333, 0.4357], ["Ga", 0.6667, 0.6667, 0.4357], ["Ga", 0.8333, 1.0, 0.4357], ["Ga", 0.6667, 0.1667, 0.4357], ["Ga", 0.8333, 0.5, 0.4357], ["Ga", 0.0, 0.8333, 0.4357], ["Ga", 1.0, 0.3333, 0.4357], ["N", 0.0, 0.5, 0.422], ["N", 0.1667, 0.8333, 0.422], ["N", 0.0, 0.0, 0.422], ["N", 0.1667, 0.3333, 0.422], ["N", 0.3333, 0.6667, 0.422], ["N", 0.3333, 0.1667, 0.422], ["N", 0.5, 0.5, 0.422], ["N", 0.6667, 0.8333, 0.422], ["N", 0.5, 0.0, 0.422], ["N", 0.6667, 0.3333, 0.422], ["N", 0.8333, 0.6667, 0.422], ["N", 0.8333, 0.1667, 0.422], ["Ga", 0.0, 0.5, 0.3799], ["Ga", 0.1667, 0.8333, 0.3799], ["Ga", 0.0, 0.0, 0.3799], ["Ga", 0.1667, 0.3333, 0.3799], ["Ga", 0.3333, 0.6667, 0.3799], ["Ga", 0.3333, 0.1667, 0.3799], ["Ga", 0.5, 0.5, 0.3799], ["Ga", 0.6667, 0.8333, 0.3799], ["Ga", 0.5, 0.0, 0.3799], ["Ga", 0.6667, 0.3333, 0.3799], ["Ga", 0.8333, 0.6667, 0.3799], ["Ga", 0.8333, 0.1667, 0.3799], ["N", 0.1667, 0.6667, 0.3661], ["N", 0.3333, 1.0, 0.3661], ["N", 0.1667, 0.1667, 0.3661], ["N", 0.3333, 0.5, 0.3661], ["N", 0.5, 0.8333, 0.3661], ["N", 0.5, 0.3333, 0.3661], ["N", 0.6667, 0.6667, 0.3661], ["N", 0.8333, 1.0, 0.3661], ["N", 0.6667, 0.1667, 0.3661], ["N", 0.8333, 0.5, 0.3661], ["N", 0.0, 0.8333, 0.3661], ["N", 1.0, 0.3333, 0.3661], ["H", 0.3333, 1.0, 0.3442], ["H", 0.1667, 0.1667, 0.3442], ["H", 0.3333, 0.5, 0.3442], ["H", 0.5, 0.8333, 0.3442], ["H", 0.6667, 0.6667, 0.3442], ["H", 0.6667, 0.1667, 0.3442], ["H", 0.8333, 0.5, 0.3442], ["H", 0.0, 0.8333, 0.3442], ["H", 1.0, 0.3333, 0.3442], ["Ga", 0.9953, 0.4905, 0.9961], ["Ga", 0.1715, 0.831, 0.9988], ["Ga", 0.0028, 0.9946, 0.0001], ["Ga", 0.166, 0.3281, 0.0003], ["Ga", 0.3393, 0.6645, 0.0006], ["Ga", 0.3342, 0.1622, 0.0024], ["Ga", 0.5002, 0.4969, 0.0021], ["Ga", 0.6728, 0.8327, 0.9999], ["Ga", 0.5035, 0.9973, 0.0], ["Ga", 0.6613, 0.3269, 0.002], ["Ga", 0.8374, 0.6628, 0.0002], ["Ga", 0.833, 0.1635, 0.9996], ["N", 0.165, 0.6588, 0.0112], ["N", 0.3362, 0.9956, 0.0144], ["N", 0.1662, 0.1623, 0.0142], ["N", 0.3321, 0.4955, 0.0143], ["N", 0.5062, 0.8316, 0.0144], ["N", 0.498, 0.3306, 0.0156], ["N", 0.6707, 0.665, 0.0135], ["N", 0.8376, 0.9989, 0.0135], ["N", 0.668, 0.1638, 0.0141], ["N", 0.8345, 0.4949, 0.013], ["N", 0.0038, 0.8276, 0.0139], ["N", 0.9989, 0.3311, 0.013], ["Ga", 0.1655, 0.6651, 0.0546], ["Ga", 0.3337, 0.9989, 0.056], ["Ga", 0.1662, 0.1662, 0.056], ["Ga", 0.3327, 0.4993, 0.056], ["Ga", 0.5012, 0.8336, 0.0559], ["Ga", 0.4996, 0.333, 0.0568], ["Ga", 0.6677, 0.6671, 0.0558], ["Ga", 0.834, 0.0001, 0.0556], ["Ga", 0.6668, 0.1658, 0.0559], ["Ga", 0.8345, 0.4997, 0.0554], ["Ga", 0.0009, 0.8327, 0.0557], ["Ga", 0.9996, 0.3337, 0.0552], ["N", 0.0, 0.5, 0.0696], ["N", 0.1667, 0.8333, 0.0696], ["N", 0.0, 0.0, 0.0696], ["N", 0.1667, 0.3333, 0.0696], ["N", 0.3333, 0.6667, 0.0696], ["N", 0.3333, 0.1667, 0.0696], ["N", 0.5, 0.5, 0.0696], ["N", 0.6667, 0.8333, 0.0696], ["N", 0.5, 0.0, 0.0696], ["N", 0.6667, 0.3333, 0.0696], ["N", 0.8333, 0.6667, 0.0696], ["N", 0.8333, 0.1667, 0.0696], ["Ga", 0.0, 0.5, 0.1117], ["Ga", 0.1667, 0.8333, 0.1117], ["Ga", 0.0, 0.0, 0.1117], ["Ga", 0.1667, 0.3333, 0.1117], ["Ga", 0.3333, 0.6667, 0.1117], ["Ga", 0.3333, 0.1667, 0.1117], ["Ga", 0.5, 0.5, 0.1117], ["Ga", 0.6667, 0.8333, 0.1117], ["Ga", 0.5, 0.0, 0.1117], ["Ga", 0.6667, 0.3333, 0.1117], ["Ga", 0.8333, 0.6667, 0.1117], ["Ga", 0.8333, 0.1667, 0.1117], ["N", 0.1667, 0.6667, 0.1254], ["N", 0.3333, 1.0, 0.1254], ["N", 0.1667, 0.1667, 0.1254], ["N", 0.3333, 0.5, 0.1254], ["N", 0.5, 0.8333, 0.1254], ["N", 0.5, 0.3333, 0.1254], ["N", 0.6667, 0.6667, 0.1254], ["N", 0.8333, 1.0, 0.1254], ["N", 0.6667, 0.1667, 0.1254], ["N", 0.8333, 0.5, 0.1254], ["N", 0.0, 0.8333, 0.1254], ["N", 1.0, 0.3333, 0.1254], ["Ga", 0.1667, 0.6667, 0.1675], ["Ga", 0.3333, 1.0, 0.1675], ["Ga", 0.1667, 0.1667, 0.1675], ["Ga", 0.3333, 0.5, 0.1675], ["Ga", 0.5, 0.8333, 0.1675], ["Ga", 0.5, 0.3333, 0.1675], ["Ga", 0.6667, 0.6667, 0.1675], ["Ga", 0.8333, 1.0, 0.1675], ["Ga", 0.6667, 0.1667, 0.1675], ["Ga", 0.8333, 0.5, 0.1675], ["Ga", 0.0, 0.8333, 0.1675], ["Ga", 1.0, 0.3333, 0.1675], ["N", 0.0, 0.5, 0.1813], ["N", 0.1667, 0.8333, 0.1813], ["N", 0.0, 0.0, 0.1813], ["N", 0.1667, 0.3333, 0.1813], ["N", 0.3333, 0.6667, 0.1813], ["N", 0.3333, 0.1667, 0.1813], ["N", 0.5, 0.5, 0.1813], ["N", 0.6667, 0.8333, 0.1813], ["N", 0.5, 0.0, 0.1813], ["N", 0.6667, 0.3333, 0.1813], ["N", 0.8333, 0.6667, 0.1813], ["N", 0.8333, 0.1667, 0.1813], ["Ga", 0.0, 0.5, 0.2234], ["Ga", 0.1667, 0.8333, 0.2234], ["Ga", 0.0, 0.0, 0.2234], ["Ga", 0.1667, 0.3333, 0.2234], ["Ga", 0.3333, 0.6667, 0.2234], ["Ga", 0.3333, 0.1667, 0.2234], ["Ga", 0.5, 0.5, 0.2234], ["Ga", 0.6667, 0.8333, 0.2234], ["Ga", 0.5, 0.0, 0.2234], ["Ga", 0.6667, 0.3333, 0.2234], ["Ga", 0.8333, 0.6667, 0.2234], ["Ga", 0.8333, 0.1667, 0.2234], ["N", 0.1667, 0.6667, 0.2371], ["N", 0.3333, 1.0, 0.2371], ["N", 0.1667, 0.1667, 0.2371], ["N", 0.3333, 0.5, 0.2371], ["N", 0.5, 0.8333, 0.2371], ["N", 0.5, 0.3333, 0.2371], ["N", 0.6667, 0.6667, 0.2371], ["N", 0.8333, 1.0, 0.2371], ["N", 0.6667, 0.1667, 0.2371], ["N", 0.8333, 0.5, 0.2371], ["N", 0.0, 0.8333, 0.2371], ["N", 1.0, 0.3333, 0.2371], ["H", 0.3333, 1.0, 0.2591], ["H", 0.1667, 0.1667, 0.2591], ["H", 0.3333, 0.5, 0.2591], ["H", 0.5, 0.8333, 0.2591], ["H", 0.6667, 0.6667, 0.2591], ["H", 0.6667, 0.1667, 0.2591], ["H", 0.8333, 0.5, 0.2591], ["H", 0.0, 0.8333, 0.2591], ["H", 1.0, 0.3333, 0.2591], ["O", 0.8182, 0.174, 0.6435], ["O", 0.0036, 0.9005, 0.9103], ["O", 0.5927, 0.0243, 0.6956], ["Ga", 0.8025, 0.4554, 0.8243], ["O", 0.6771, 0.6645, 0.8], ["O", 0.1467, 0.3165, 0.9613], ["Zr", 0.2144, 0.714, 0.6688], ["Ga", 0.2541, 0.2828, 0.8816], ["O", 0.1085, 0.6102, 0.7045], ["Zr", 0.9718, 0.2237, 0.6766], ["Zr", 0.8193, 0.825, 0.6707], ["O", 0.3359, 0.1625, 0.9629], ["Ga", 0.66, 0.5024, 0.7854], ["Ga", 0.9507, 0.6061, 0.7215], ["O", 0.3794, 0.6859, 0.962], ["O", 0.703, 0.3669, 0.6428], ["O", 0.6444, 0.9516, 0.8529], ["Ga", 0.8589, 0.8061, 0.9386], ["Zr", 0.3414, 0.7456, 0.7791], ["Zr", 0.6727, 0.8145, 0.8263], ["O", 0.8241, 0.5779, 0.6942], ["O", 0.4936, 0.7909, 0.8076], ["O", 0.6322, 0.5111, 0.7483], ["Ga", 0.5147, 0.9763, 0.8312], ["O", 0.572, 0.6805, 0.863], ["Ga", 0.3143, 0.9533, 0.8703], ["O", 0.8334, 0.1576, 0.9597], ["O", 0.889, 0.4553, 0.7465], ["O", 0.6551, 0.813, 0.6427], ["O", 0.0965, 0.3358, 0.7086], ["O", 0.8279, 0.2803, 0.6947], ["Zr", 0.624, 0.5407, 0.8798], ["O", 0.7587, 0.5173, 0.856], ["Ga", 0.8406, 0.0097, 0.7354], ["O", 0.3546, 0.9323, 0.8043], ["O", 0.3112, 0.062, 0.7465], ["O", 0.8284, 0.1529, 0.7543], ["O", 0.9872, 0.979, 0.6424], ["O", 0.0103, 0.9617, 0.9615], ["O", 0.3945, 0.4515, 0.7082], ["O", 0.3813, 0.838, 0.859], ["O", 0.003, 0.7656, 0.7447], ["O", 0.4522, 0.4726, 0.9096], ["O", 0.6394, 0.3364, 0.9632], ["Zr", 0.378, 0.8417, 0.936], ["Zr", 0.1225, 0.9713, 0.7283], ["Ga", 0.9964, 0.0405, 0.8242], ["O", 0.2986, 0.1916, 0.9113], ["O", 0.0179, 0.5525, 0.6451], ["O", 0.0044, 0.8716, 0.6908], ["Zr", 0.8712, 0.801, 0.7761], ["O", 0.6689, 0.4318, 0.9139], ["Ga", 0.9612, 0.0032, 0.8837], ["O", 0.9791, 0.189, 0.8144], ["O", 0.1426, 0.6955, 0.7991], ["O", 0.1489, 0.887, 0.8536], ["O", 0.376, 0.6848, 0.9076], ["O", 0.3569, 0.6689, 0.691], ["O", 0.704, 0.7015, 0.9136], ["O", 0.6353, 0.1047, 0.8023], ["Ga", 0.8306, 0.1792, 0.7966], ["Zr", 0.5103, 0.6521, 0.9324], ["O", 0.8693, 0.0235, 0.6951], ["O", 0.5021, 0.2202, 0.6886], ["Zr", 0.1639, 0.9919, 0.662], ["O", 0.4649, 0.4914, 0.6472], ["O", 0.4944, 0.4958, 0.9624], ["O", 0.1454, 0.3429, 0.9005], ["O", 0.8611, 0.5937, 0.793], ["Ga", 0.7378, 0.0017, 0.9373], ["O", 0.4206, 0.9033, 0.7513], ["Zr", 0.1889, 0.0057, 0.9348], ["O", 0.3552, 0.1814, 0.8014], ["Zr", 0.0174, 0.2953, 0.932], ["O", 0.6154, 0.3529, 0.8092], ["O", 0.5968, 0.1963, 0.7442], ["O", 0.5202, 0.9869, 0.9612], ["Zr", 0.4621, 0.1128, 0.7795], ["O", 0.1776, 0.8403, 0.6397], ["O", 0.1204, 0.3012, 0.646], ["Ga", 0.7969, 0.4732, 0.9441], ["O", 0.5057, 0.0392, 0.6397], ["O", 0.3091, 0.9471, 0.9099], ["O", 0.8664, 0.9087, 0.8516], ["O", 0.8981, 0.0854, 0.9125], ["O", 0.7068, 0.8361, 0.9592], ["Zr", 0.4453, 0.0271, 0.7167], ["O", 0.9979, 0.0102, 0.7503], ["Ga", 0.4851, 0.6664, 0.6621], ["Zr", 0.3901, 0.3117, 0.679], ["O", 0.4296, 0.3614, 0.8607], ["O", 0.4684, 0.1101, 0.853], ["O", 0.8489, 0.6527, 0.9595], ["O", 0.9522, 0.4517, 0.9541], ["O", 0.8176, 0.9315, 0.7968], ["Ga", 0.4507, 0.2495, 0.8344], ["O", 0.2632, 0.9058, 0.6921], ["O", 0.7399, 0.8156, 0.7432], ["O", 0.0435, 0.9179, 0.8024], ["O", 0.2155, 0.1365, 0.6953], ["O", 0.631, 0.7011, 0.6898], ["Zr", 0.4743, 0.335, 0.9367], ["O", 0.5824, 0.8944, 0.9159], ["O", 0.3116, 0.1742, 0.6422], ["O", 0.4147, 0.6387, 0.7506], ["O", 0.2103, 0.8529, 0.9594], ["O", 0.8299, 0.6806, 0.6418], ["O", 0.1648, 0.5556, 0.7609], ["Ga", 0.7829, 0.2721, 0.7334], ["Zr", 0.2337, 0.5225, 0.7221], ["Ga", 0.8465, 0.5332, 0.6583], ["O", 0.3432, 0.6855, 0.6401], ["Ga", 0.5093, 0.8052, 0.8778], ["O", 0.1136, 0.1304, 0.8615], ["Zr", 0.5648, 0.6253, 0.7302], ["Ga", 0.0019, 0.5333, 0.7803], ["O", 0.8964, 0.3799, 0.8058], ["Zr", 0.6489, 0.1736, 0.6653], ["Ga", 0.1611, 0.8551, 0.8164]]}, "definitions": "The barrier for holes is the channel's valence edge less the insulator's, and that for electrons is the insulator's conduction edge less the channel's. By our own rule, the glass's valence edge passes over one filled level for every 20 anions, which in oxides usually puts it 0.2 to 0.7 eV under the highest, and with nitrogen can put it further. Its conduction edge passes over up to as many empty levels that are spread over fewer than ten atoms.", "run_times": ["r²SCAN and HSE06 on the channel's crystal (4 atoms): 11 s on 16 vCPUs (Intel Xeon).", "melt, quench and vibrations of the glass with PET-MAD, 6 runs (110 atoms): 1,661 to 1,994 s each on 4 vCPUs (AMD EPYC).", "r²SCAN relaxation of the glass in the DFT code, 6 runs (110 atoms): 145 to 671 s each on 16 vCPUs (AMD EPYC, Intel Xeon).", "levels of the glass in the DFT code, once with HSE06 and twice with dielectric-dependent PBE0, 6 runs (110 atoms): 253 to 833 s each on 16 vCPUs (AMD EPYC, Intel Xeon).", "melt and quench of the insulator on the channel with PET-MAD, 10 runs (287 atoms): 957 to 2,162 s each on 16 vCPUs (AMD EPYC).", "r²SCAN relaxation of the stack in the DFT code, 10 runs (377 atoms): 324 to 609 s each on 16 vCPUs (AMD EPYC, Intel Xeon)."]}